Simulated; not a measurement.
{"formula": "V2Ni13", "space_group": "P-1", "property": "plasma frequency and Fermi velocity", "method": {"name": "r²SCAN", "program": "The DFT code and BoltzTraP2 26.3.1", "known_error": "In our tests on 28 metals, its plasma frequencies missed the measured ones by 13% in the median and were mostly too high, most of all in the magnets Fe and FeSn, at 1.7 and 2.6 times the measured."}, "notes": ["BoltzTraP2 interpolated the bands from 14836 irreducible k-points. The sums over the Fermi surface are at 300 K, without spin–orbit coupling. The plasma frequency is Drude's, unscreened. All electrons are taken to have one mean free path λ, which isn't calculated. Correlations that make electrons heavier are left out.", "These are the figures of the magnetic order that is given, and can change much with that order.", "The remaining notes are on the crystal's structure and ground state.", "r²SCAN can give a metal moments that are too large, or that the real one lacks, and can choose the wrong order."], "structure": {"cell": {"a": 4.293, "b": 6.047, "c": 6.53, "alpha": 72.31, "beta": 83.32, "gamma": 89.53}, "sites": [["V", "2i", 0.1997, 0.4052, 0.8011], ["Ni", "1a", 0, 0, 0], ["Ni", "2i", 0.067, 0.1331, 0.6046], ["Ni", "2i", 0.1319, 0.2673, 0.2029], ["Ni", "2i", 0.2675, 0.5338, 0.3982], ["Ni", "2i", 0.3327, 0.67, 0.9949], ["Ni", "2i", 0.3978, 0.7996, 0.5978], ["Ni", "2i", 0.4706, 0.9319, 0.2012]], "relaxed_in": "r²SCAN", "starting_structure": "a calculated one from the Alexandria database"}, "values": {"plasma_frequency_eV": 2.71, "rms_fermi_velocity_1e5_m_per_s": 1.75, "resistivity_times_mean_free_path_1e-16_ohm_m2": 13.8, "lowest_plasma_frequency_eV": 2.48, "highest_plasma_frequency_eV": 2.89, "resistivity_times_mean_free_path_along_best_axis_1e-16_ohm_m2": 12.6, "resistivity_times_mean_free_path_along_worst_axis_1e-16_ohm_m2": 15.2, "spin_polarisation_of_current_percent": 10}, "ground_state": {"method": "r²SCAN", "program": "dft", "energy_above_hull_meV_per_atom": 26, "magnetic_order": "ferromagnetic"}, "notes_on_the_results": {"notes": ["The plasma frequency is 2.89 eV at 25° from [110], 2.73 at 11° from [1−10] and 2.48 along c, with a root mean square of 2.71.", "The resistivity times λ is 12.6 × 10⁻¹⁶ Ω m² at 15° from [110], 13.8 at 8° from [1−10] and 15.2 at 10° from the normal to the ab plane, with a harmonic mean of 13.8.", "The mean plasma frequency is 2.01 eV for the majority spin and 1.81 eV for the minority spin, which add in squares. In these sums the two spins have 0.26 and 0.72 states per eV and atom, with root-mean-square velocities of 2.52 and 1.37 × 10⁵ m/s. With one relaxation time, the current's spin polarisation is 10%, in favour of the majority spin."]}, "run_times": {"this_property": ["r²SCAN single point with band energies, 87 runs (15 atoms, 576 k-points, spin-polarised): from 65 s (bands at 216 k-points) to 2.0 min (bands at 160 k-points) on 16 vCPUs, summing to 2.2 h.", "BoltzTraP2, band interpolation and Boltzmann transport, 3 runs (15 atoms): from 6 s (23 bands, 246 irreducible k-points) to 22 s (24 bands, 1,733 irreducible k-points) on 4 vCPUs (AMD EPYC), summing to 36 s.", "BoltzTraP2, band interpolation and Boltzmann transport, 2 runs (15 atoms, 24 bands): 87 s (5,188 irreducible k-points) and 15 min (14,836 irreducible k-points) on 32 vCPUs (AMD EPYC).", "Together these used 44 vCPU-hours."]}}